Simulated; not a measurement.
{"fragment": "Rh(C2H4)", "formula": "RhC2H4", "face": "Rh(111)", "about": "Part of a network of reactions for the thermal atomic layer deposition of Rh on itself. The slab was cut from the crystal at rev-vdW-DF2's lattice (a = 3.811 Å), and is 6.6 Å thick, with its lowest 50% of atoms held. In rev-vdW-DF2's tests of this slab with Cl, CO and an adatom, a finer k-mesh than the energies' moved an energy of adsorption by up to 0.01 eV (0.6%), a wider cell (where the site was the same) by 0.04 eV (2.1%), and more held layers by 0.06 eV (3.0%), where the percentages are of those energies' mean size. The clean slab has no moment in rev-vdW-DF2, but r²SCAN+rVV10 has a magnetic state that is 3 meV an atom lower, which isn't used.", "method": "Plane-wave PAW DFT. rev-vdW-DF2 made the structures and vibrations, from starts that learned potentials proposed, and r²SCAN+rVV10, optB88-vdW and RPBE are single points on those structures. optB88-vdW is close kin to rev-vdW-DF2, so their agreement shows little, and RPBE has no dispersion, so it binds large fragments too weakly. A star marks what is adsorbed. Each fragment is alone in its cell on a clean face, where a film that grows is crowded and rough. Energies are electronic, with no zero-point energy unless they say so. The slab is Rh64, with its lowest 32 atoms held, in a cell of 1.01 nm² by 25 Å, with a dipole correction. Its k-mesh is 2×2 shifted for structures and 3×3 shifted for energies, which are extrapolated from a Gaussian smearing of 0.2 eV. Each energy had a search for lower electronic states. rev-vdW-DF2's also tested for a magnet, and the other methods have spin only where it found one. Free molecules and solids were relaxed in rev-vdW-DF2 too, in cells and meshes of their own, and each method has one cutoff for them and the slab. Atoms count as bonded within 1.22 times the sum of their covalent radii plus 0.1 Å, and hollows of different stacking aren't told apart. Wavenumbers are with the slab held still, so by the reduced mass the stretch of a bond to one of its atoms is too low, by up to about half where that atom is much the lighter.", "search": "The learned potential PET-MAD relaxed 112 starts, which were made by docking it at random sites. It then tried 64 changes to the lowest. Another learned potential relaxed 144 more starts. DFT relaxed 5 of the proposed structures.", "known_errors": ["Against 9 binding energies of H, O and small molecules on Ru, Rh and Ir, derived from measurements, the mean absolute error was 0.33 eV (29% of the mean size) in rev-vdW-DF2, 0.49 (43%) in r²SCAN+rVV10, 0.33 (29%) in optB88-vdW and 0.29 (25%) in RPBE. In rev-vdW-DF2, all of them were too strong. RPBE's error is mostly that of NH₃ and two alkanes, which it binds too weakly or not at all. In rev-vdW-DF2, 7 differences between them of over 0.2 eV (0.61 on average) were 25% off, and 100% had the right sign. So rev-vdW-DF2 missed our pass mark (0.2 eV and 25%, with differences under 50% off and 85% right in sign). Trends between faces are barely tested. No measured case had a halogen, a precursor or a large ligand, or was on Mo or a compound.", "In all 26 whole reactions that were checked against tabulated enthalpies (of metal halides, carbonyls and RuO₄), all four methods put the way from the gaseous precursor to the film too far uphill, by a mean 1.6 to 1.9 eV a molecule (47% to 57% of the mean size). Their spread doesn't show this error, and how it's shared among the steps is unknown.", "A random 75 early fragments were searched again, about three times as hard and from another seed. In rev-vdW-DF2 that found a state over 0.1 eV lower (3% of a mean formation energy) in 6 of them, by at most 0.8 eV. The larger ones among them had had about 50 to 65 starts on PET-MAD, where later ones have 112."], "first_starts_that_became_something_else_on_PET-MAD": {"RhH(CH2CH)*": 19, "RhH2(CH2C)*": 6, "Rh* + C2H4*": 3}, "formation_energy_eV": {"reaction": "Rh(solid) + 2 CH4(g) → Rh(C2H4)* + 2 H2(g)", "rev-vdW-DF2": 2.29, "r²SCAN+rVV10": 2.42, "optB88-vdW": 2.21, "RPBE": 2.67, "range": "0.46 eV, 19% of their mean size (0.21 eV without RPBE)", "signs": "agree"}, "in_rev-vdW-DF2": {"bonded": "Rh to 3 Rh", "bonds_to_the_slab_Å": {"Rh1–Rh(s)": [2.45, 2.46, 2.6]}, "own_bonds_Å": {"Rh1–C2": 2.13, "C2–H3": 1.09, "C2–H4": 1.09, "Rh1–C5": 2.15, "C2–C5": 1.41, "C5–H6": 1.09, "C5–H7": 1.09}, "bader_charge_e": 0.1, "bader_charges_e": {"Rh1": 0.15, "C2": -0.13, "H3": 0.04, "H4": 0.04, "C5": -0.1, "H6": 0.04, "H7": 0.04}, "work_function_eV": {"clean": 5.43, "with_it": 4.85}, "d_band_centre_of_the_bonded_atoms_when_clean_eV": -1.77, "largest_move_of_a_slab_atom_Å": 0.1, "wavenumbers_cm-1": "16 52 91 107 123 161 379 413 562 777 867 891 921 1181 1211 1406 1479 3013 3029 3088 3113", "poses_and_their_eV_above_it_on_the_structures_mesh": [["Rh to 3 Rh", 0.0], ["Rh to 3 Rh", 0.04], ["Rh to 4 Rh; C to 1 Rh", 0.24]], "structure_Å": "Rh1 0.00 0.00 1.92; C2 -0.26 -0.12 4.03; H3 -0.35 0.90 4.41; H4 0.57 -0.70 4.43; C5 -1.35 -0.76 3.41; H6 -1.39 -1.85 3.32; H7 -2.31 -0.25 3.30; Rh(s) -1.55 -0.89 0.03; Rh(s) 1.26 -0.93 0.02; Rh(s) -0.18 1.54 0.02"}, "run_times": ["a search for a fragment's poses with the learned potential PET-MAD (71 atoms): 599 s on 16 vCPUs (AMD EPYC).", "relaxations with a learned potential, and not DFT (71 atoms): 24 s on one shared H100.", "rev-vdW-DF2 relaxation of a slab, 6 runs (64 to 71 atoms): 27 to 525 s each on 16 vCPUs (AMD EPYC).", "rev-vdW-DF2 single point on a slab, with a search for lower electronic states, 3 runs (64 to 71 atoms): 18 to 424 s each on 16 vCPUs (AMD EPYC).", "r²SCAN+rVV10 single point on a slab, with a search for lower electronic states, 2 runs (64 to 71 atoms): 101 to 211 s each on 16 vCPUs (AMD EPYC).", "optB88-vdW single point on a slab, with a search for lower electronic states, 2 runs (64 to 71 atoms): 40 to 51 s each on 16 vCPUs (AMD EPYC).", "RPBE single point on a slab, with a search for lower electronic states, 2 runs (64 to 71 atoms): 29 to 64 s each on 16 vCPUs (AMD EPYC).", "rev-vdW-DF2 force constants of an adsorbate by finite differences in the DFT code, 2 runs (71 atoms): 400 to 525 s each on 16 vCPUs (AMD EPYC)."]}